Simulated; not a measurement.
{"series": "AlH(CH3O)* → Al(CH3O)* + H*, on the clean faces of conductors", "what_changes": "the face", "about": "These values are gathered from the members' own records, and the series may have further members that aren't given here. A pair of members is compared in the methods that have both. The methods disagree on it if two put it in opposite orders, each by more than any stated margin, and it's otherwise too close to tell if one is within that margin. Signs are counted likewise. A percentage is null where the mean size is within the margin. Agreement between methods doesn't show that they're right.", "quantities": [{"quantity": "the reaction's energy, in eV", "methods_and_checks": ["Plane-wave PAW DFT. rev-vdW-DF2 made the structures and vibrations, from starts that learned potentials proposed, and r²SCAN+rVV10, optB88-vdW and RPBE are single points on those structures. optB88-vdW is close kin to rev-vdW-DF2, so their agreement shows little, and RPBE has no dispersion, so it binds large fragments too weakly. A star marks what is adsorbed. Each fragment is alone in its cell on a clean face, where a film that grows is crowded and rough. Energies are electronic, with no zero-point energy unless they say so. Against 9 binding energies of H, O and small molecules on Ru, Rh and Ir, derived from measurements, the mean absolute error was 0.33 eV (29% of the mean size) in rev-vdW-DF2, 0.49 (43%) in r²SCAN+rVV10, 0.33 (29%) in optB88-vdW and 0.29 (25%) in RPBE. In rev-vdW-DF2, all of them were too strong. RPBE's error is mostly that of NH₃ and two alkanes, which it binds too weakly or not at all. In rev-vdW-DF2, 7 differences between them of over 0.2 eV (0.61 on average) were 25% off, and 100% had the right sign. So rev-vdW-DF2 missed our pass mark (0.2 eV and 25%, with differences under 50% off and 85% right in sign). Trends between faces are barely tested. No measured case had a halogen, a precursor or a large ligand, or was on Mo or a compound. In all 26 whole reactions that were checked against tabulated enthalpies (of metal halides, carbonyls and RuO₄), all four methods put the way from the gaseous precursor to the film too far uphill, by a mean 1.6 to 1.9 eV a molecule (47% to 57% of the mean size). Their spread doesn't show this error, and how it's shared among the steps is unknown."], "members": [{"member": "Al₃Ta(110)", "rev-vdW-DF2": 0.82, "r²SCAN+rVV10": 0.92, "optB88-vdW": 0.84, "RPBE": 0.85}, {"member": "D0₂₃-ZrAl₃(110)", "rev-vdW-DF2": 0.42, "r²SCAN+rVV10": 0.38, "optB88-vdW": 0.46, "RPBE": 0.43}], "agreement": {"margin": 0.05, "all methods but RPBE": {"on_each_member's_sign": {"agree": 2, "disagree": 0}, "on_each_pair's_order": {"agree": 1, "disagree": 0}}, "all methods": {"on_each_member's_sign": {"agree": 2, "disagree": 0}, "on_each_pair's_order": {"agree": 1, "disagree": 0}}, "r²SCAN+rVV10 against rev-vdW-DF2": {"on_each_member's_sign": {"agree": 2, "disagree": 0}, "on_each_pair's_order": {"agree": 1, "disagree": 0}, "mean_difference": 0.03, "mean_absolute_difference_as_percent_of_the_mean_size": 11.3, "mean_absolute_difference_in_changes_between_members_as_percent_of_their_mean_size": 35.0}, "optB88-vdW against rev-vdW-DF2": {"on_each_member's_sign": {"agree": 2, "disagree": 0}, "on_each_pair's_order": {"agree": 1, "disagree": 0}, "mean_difference": 0.03, "mean_absolute_difference_as_percent_of_the_mean_size": 4.8, "mean_absolute_difference_in_changes_between_members_as_percent_of_their_mean_size": 5.0}, "RPBE against rev-vdW-DF2": {"on_each_member's_sign": {"agree": 2, "disagree": 0}, "on_each_pair's_order": {"agree": 1, "disagree": 0}, "mean_difference": 0.02, "mean_absolute_difference_as_percent_of_the_mean_size": 3.2, "mean_absolute_difference_in_changes_between_members_as_percent_of_their_mean_size": 5.0}}}, {"quantity": "the barrier, as the rise from the reactants to the highest of them, the top and the products, in eV", "methods_and_checks": ["Plane-wave PAW DFT. rev-vdW-DF2 made the structures and vibrations, from starts that learned potentials proposed, and r²SCAN+rVV10, optB88-vdW and RPBE are single points on those structures. optB88-vdW is close kin to rev-vdW-DF2, so their agreement shows little, and RPBE has no dispersion, so it binds large fragments too weakly. A star marks what is adsorbed. Each fragment is alone in its cell on a clean face, where a film that grows is crowded and rough. Energies are electronic, with no zero-point energy unless they say so. Against 15 barriers of small molecules on Ru, Rh, Ir and NiAl, derived from measurements (three are those of functionals that match molecular beams, one of them RPBE), the mean absolute error was 0.41 eV (46% of the mean size) in rev-vdW-DF2, 0.50 (55%) in r²SCAN+rVV10, 0.35 (39%) in optB88-vdW and 0.16 (18%) in RPBE. On average rev-vdW-DF2 put the 7 from the gas 0.56 eV (77%) too low, the 5 splittings on the surface 0.29 eV (31%) too low and the 3 recombinations 0.28 eV (22%) too high. In rev-vdW-DF2, 29 differences between them of over 0.2 eV (0.87 on average) were 58% off, and 86% had the right sign. So rev-vdW-DF2 missed our pass mark (0.2 eV and 25%, with differences under 50% off and 85% right in sign). RPBE met it. Trends between faces are barely tested. No measured case had a halogen, a precursor or a large ligand, or was on Mo or a silicide. In all 26 whole reactions that were checked against tabulated enthalpies (of metal halides, carbonyls and RuO₄), all four methods put the way from the gaseous precursor to the film too far uphill, by a mean 1.6 to 1.9 eV a molecule (47% to 57% of the mean size). Their spread doesn't show this error, and how it's shared among the steps is unknown."], "members": [{"member": "Al₃Ta(110)", "note": "The saddle's mode hardly changes the reacting Al–H distance, so it's mainly another motion, such as a turn, a slide or an approach to the slab.", "rev-vdW-DF2": 0.82, "r²SCAN+rVV10": 0.92, "optB88-vdW": 0.84, "RPBE": 0.85}, {"member": "D0₂₃-ZrAl₃(110)", "rev-vdW-DF2": 0.61, "r²SCAN+rVV10": 0.69, "optB88-vdW": 0.62, "RPBE": 0.62}], "agreement": {"margin": 0.05, "all methods but RPBE": {"on_each_member's_sign": {"agree": 2, "disagree": 0}, "on_each_pair's_order": {"agree": 1, "disagree": 0}}, "all methods": {"on_each_member's_sign": {"agree": 2, "disagree": 0}, "on_each_pair's_order": {"agree": 1, "disagree": 0}}, "r²SCAN+rVV10 against rev-vdW-DF2": {"on_each_member's_sign": {"agree": 2, "disagree": 0}, "on_each_pair's_order": {"agree": 1, "disagree": 0}, "mean_difference": 0.09, "mean_absolute_difference_as_percent_of_the_mean_size": 12.6, "mean_absolute_difference_in_changes_between_members_as_percent_of_their_mean_size": 9.5}, "optB88-vdW against rev-vdW-DF2": {"on_each_member's_sign": {"agree": 2, "disagree": 0}, "on_each_pair's_order": {"agree": 1, "disagree": 0}, "mean_difference": 0.015, "mean_absolute_difference_as_percent_of_the_mean_size": 2.1, "mean_absolute_difference_in_changes_between_members_as_percent_of_their_mean_size": 4.8}, "RPBE against rev-vdW-DF2": {"on_each_member's_sign": {"agree": 2, "disagree": 0}, "on_each_pair's_order": {"agree": 1, "disagree": 0}, "mean_difference": 0.02, "mean_absolute_difference_as_percent_of_the_mean_size": 2.8, "mean_absolute_difference_in_changes_between_members_as_percent_of_their_mean_size": 9.5}}}]}